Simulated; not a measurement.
{"formula": "TiV3C", "space_group": "Pnma", "property": "electric field gradients and quadrupole couplings", "method": {"name": "r²SCAN", "program": "dft", "known_error": "In our tests on 74 crystals, 83 quadrupole couplings of various elements lay typically 10% from the measured ones, and within 25% four times in five, though small ones can be far off."}, "notes": ["The gradients are for atoms at rest. Vzz is the tensor's principal value of largest size. A coupling is the size of eQVzz/h, for the isotope's tabulated quadrupole moment Q (Stone, IAEA, INDC(NDS)-0833, 2021). A site's number counts its element's sites in the structure's order."], "caution": "Some of these results are doubtful; see the notes after them.", "values": {"sites": {"Ti": {"Vzz_1e21_V_per_m2": 1.26, "asymmetry": 0.37, "isotope": "49Ti", "quadrupole_coupling_size_MHz": 7.52, "highest_NQR_line_MHz": 1.59}, "V1": {"Vzz_1e21_V_per_m2": 2.0, "asymmetry": 0.58, "Vzz_axis": "along b", "isotope": "51V", "quadrupole_coupling_size_MHz": 2.51, "highest_NQR_line_MHz": 0.519}, "V2": {"Vzz_1e21_V_per_m2": -3.3, "asymmetry": 0.41, "Vzz_axis": "at 55° to its shortest bond (to C)", "isotope": "51V", "quadrupole_coupling_size_MHz": 4.14, "highest_NQR_line_MHz": 0.873}, "V3": {"Vzz_1e21_V_per_m2": 1.07, "asymmetry": 1.0, "isotope": "51V", "quadrupole_coupling_size_MHz": 1.35, "highest_NQR_line_MHz": 0.258}, "C": {"Vzz_1e21_V_per_m2": 0.44, "asymmetry": 0.22}}}, "structure": {"cell": {"a": 7.647, "b": 3.038, "c": 10.35}, "sites": [["Ti", "4c", 0.1785, 0.25, 0.0224], ["V", "4c", 0.0524, 0.25, 0.42], ["V", "4c", 0.3464, 0.25, 0.2815], ["V", "4c", 0.4013, 0.25, 0.7299], ["C", "4c", 0.1397, 0.25, 0.6302]], "relaxed_in": "r²SCAN", "starting_structure": "a calculated one from the Alexandria database"}, "ground_state": {"method": "r²SCAN", "program": "dft", "energy_above_hull_meV_per_atom": 83, "magnetic_order": "none"}, "notes_on_the_results": {"notes": ["By Löwdin's projections, V1's d orbitals hold 3.98 electrons, and dxy + dx²−y² − (dxz + dyz)/2 − dz² is +0.06, with z along the axis of Vzz; V2's d orbitals hold 3.96 electrons, and dxy + dx²−y² − (dxz + dyz)/2 − dz² is −0.05, with z along the axis of Vzz; V3's d orbitals hold 4.04 electrons, and dxy + dx²−y² − (dxz + dyz)/2 − dz² is +0.06, with z along the axis of Vzz. These counts move charge from anions to cations, so they compare only between sites with like neighbours, and to about 0.03 electron. A positive imbalance makes Vzz more positive, but uneven p orbitals, which aren't counted, often outweigh it.", "At Ti and C, a coarser mesh of k-points may change the gradient by up to a quarter, or by 0.04 × 10²¹ V/m² where it is small.", "Where the asymmetry is near 1, Vzz's sign and axis say little."]}, "run_times": {"this_property": ["r²SCAN single point with electric field gradients, 2 runs (20 atoms): 16 s (384 k-points) and 35 s (840 k-points) on 16 vCPUs (AMD EPYC).", "r²SCAN single point (20 atoms, 384 k-points): 22 s on 16 vCPUs (AMD EPYC).", "Together these used 19 vCPU-minutes."]}}